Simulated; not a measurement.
{"material": "amorphous Zr₅₇Sc₃₅Sr₈ oxide", "nominal_atomic_percent": {"O": 63.57, "Sc": 12.75, "Sr": 2.91, "Zr": 20.77}, "how_its_cells_were_made": "The learned potential PET-MAD-S 1.6 cooled 6 melts of about 99 atoms (starting temperature 3700 to 4100 K) at 81 to 90 K/ps, with its pressure corrected to DFT's, to 45% of their starting temperature, and then to 300 K in a few ps. VASP, in r²SCAN+rVV10 without spin, then relaxed each glass's atoms and volume at 0 K. Springs kept the hot anions from pairing. So fast a quench leaves more disorder than a real glass has, and the composition may really crystallise or unmix.", "cell": "Number 5 of 6. One cell's values scatter about the glass's.", "atoms_in_the_cell": {"O": 61, "Sc": 12, "Sr": 3, "Zr": 20}, "structure": {"method": "A learned potential's quench, last relaxed in r²SCAN+rVV10 by our DFT code.", "cubic_cell_side_angstrom": 10.729, "positions_angstrom": {"O": [[4.94, 0.06, 5.23], [9.1, 5.58, 5.79], [7.29, 9.2, 4.91], [1.68, 9.4, 9.99], [4.9, 8.0, 6.15], [4.77, 8.67, 3.28], [6.76, 6.52, 5.41], [2.57, 9.49, 2.16], [8.07, 0.33, 2.71], [9.68, 7.8, 3.43], [7.06, 7.99, 7.87], [1.42, 7.04, 1.86], [7.64, 4.23, 1.32], [1.68, 7.72, 4.41], [9.43, 9.66, 9.0], [0.67, 3.84, 7.4], [2.69, 6.85, 10.45], [4.26, 5.4, 5.78], [8.49, 1.13, 0.12], [4.21, 9.24, 10.52], [10.14, 9.1, 1.24], [4.54, 4.68, 8.29], [10.51, 6.58, 9.18], [6.53, 10.23, 9.41], [9.8, 7.99, 6.49], [3.8, 1.53, 0.01], [0.16, 10.63, 3.35], [4.07, 9.78, 7.88], [7.28, 8.93, 1.0], [6.99, 4.84, 7.41], [7.98, 7.07, 10.15], [5.31, 6.83, 0.66], [8.62, 3.61, 4.03], [1.46, 9.15, 7.43], [5.38, 0.03, 2.03], [10.38, 2.22, 2.25], [4.83, 7.15, 8.95], [10.61, 2.24, 5.24], [10.48, 3.85, 10.5], [1.48, 5.43, 5.56], [0.06, 4.85, 3.5], [5.84, 4.75, 3.78], [0.7, 0.97, 10.58], [2.01, 1.2, 8.23], [9.84, 5.87, 1.16], [7.03, 2.52, 9.08], [2.46, 6.7, 7.63], [2.46, 0.64, 4.85], [4.84, 4.13, 0.8], [10.01, 1.52, 8.38], [4.68, 2.22, 3.09], [3.85, 6.22, 2.86], [2.43, 1.25, 2.23], [7.3, 7.01, 2.84], [3.51, 2.93, 6.43], [7.61, 0.22, 6.98], [2.22, 4.37, 9.4], [6.25, 2.89, 5.67], [5.07, 1.21, 7.69], [2.54, 3.57, 3.74], [1.98, 4.55, 1.41]], "Sc": [[5.03, 6.99, 4.39], [5.73, 3.11, 7.64], [6.67, 9.49, 2.82], [3.33, 3.0, 1.64], [6.06, 5.39, 1.91], [7.33, 4.57, 5.25], [3.32, 0.84, 6.69], [2.44, 0.11, 0.55], [1.13, 7.5, 6.3], [4.08, 5.41, 10.13], [3.6, 7.8, 1.49], [4.71, 0.3, 9.42]], "Sr": [[8.34, 1.19, 4.91], [6.42, 1.99, 1.16], [8.33, 4.59, 9.62]], "Zr": [[8.75, 7.56, 1.46], [8.12, 0.82, 8.85], [1.96, 5.63, 3.36], [2.97, 8.3, 8.84], [2.62, 4.68, 7.24], [6.24, 8.28, 10.07], [10.51, 4.24, 5.48], [5.59, 6.35, 7.23], [1.12, 1.67, 3.78], [0.75, 8.72, 2.91], [0.58, 10.5, 8.72], [0.91, 5.72, 0.07], [9.65, 0.41, 1.49], [8.45, 7.55, 4.99], [5.94, 9.78, 6.64], [0.8, 2.76, 9.2], [9.1, 7.81, 8.45], [4.5, 3.46, 4.65], [3.96, 0.01, 3.39], [9.48, 4.01, 2.18]]}}, "density": {"method": "The volume that VASP's r²SCAN+rVV10 gave after the learned potential's quench.", "known_error": "It was 4% from the measured density (root mean square) in 45 oxide glasses and dense films.", "g_per_cm3": 4.84}, "thermal_conductivity": {"method": "Calculated by the harmonic theory of Allen and Feldman, in r²SCAN+rVV10 without spin, by our plane-wave PAW DFT code. That relaxed the cell's atoms again at its volume, to 0.003 eV/Å, and found its force constants by perturbation theory, at 500 eV and Γ. They were interpolated to 4×4×4 wavevectors, with the long-ranged forces of the Born charges. A mode's diffusivity sums its couplings to the others by the heat flux, and we gave that sum's delta function a Gaussian's standard deviation of 1.2 meV, which is four spacings of the lower half of the modes. The modes have Bose–Einstein statistics, and the structure is frozen at every temperature. Anharmonicity, the long free paths of sound waves, any electrons' heat and a film's interfaces are left out.", "known_error": "It usually reads low, and it failed its check on films. For about 55 bulk oxide glasses at room temperature, it gave a median 0.8 of the measured value, and 0.65 to 1.1 for eight in ten. About a quarter of those were measured as diffusivities, which we multiplied by our own heat capacities. For 19 oxide and nitride films the median was 0.8 too, but that range was 0.5 to 1.6, and it predicted the changes between one laboratory's films no better than assuming none. In–Zn and In–Ga–Zn oxides read 0.45 to 0.75, and no oxide of Hf or Zr could be checked. Other temperatures are nearly unchecked, and the cold values can be much lower still, as Si₃N₄'s was at 100 K.", "at_300_k_w_per_m_k": 1.02, "along_x_y_and_z_at_300_k_w_per_m_k": [1.05, 1.0, 1.02], "by_temperature_w_per_m_k": {"100 K": 0.483, "150 K": 0.698, "200 K": 0.849, "250 K": 0.952, "300 K": 1.02, "400 K": 1.11, "500 K": 1.15, "600 K": 1.18}}, "dielectric_response": {"method": "Perturbation theory in r²SCAN+rVV10 by our DFT code, on a shifted 2×2×2 mesh, with the ions' part from the harmonic modes at Γ. One soft mode can dominate that part in a cell.", "known_error": "These weren't themselves checked against measurements. In 356 oxide cells both constants were a median 2% above those of a method in VASP, whose static constant erred by about 25% against measured oxides. That one was 1.6 to 1.8 times too high for five of nine films with much La or Zr, and only 0.4 to 0.6 of the four highest measured constants, those of Nb₂O₅, SrTa₂O₆, LaLuO₃ and a bismuth borate.", "electronic_dielectric_constant": 4.4, "static_dielectric_constant": 21.3, "mean_born_charges_e": {"O": -2.54, "Sc": 3.72, "Sr": 2.65, "Zr": 5.1}}, "run_times": ["r²SCAN+rVV10 relaxation, perturbation theory with a field and Allen–Feldman sums in our DFT code (96 atoms): 506 s on 16 vCPUs (AMD EPYC)."]}